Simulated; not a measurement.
{"material": "amorphous SiO₂/largely crystalline HfO₂ with an oxide layer of 50% Ta and 50% Y, at 3.6×10¹⁴ cations/cm²", "family": "thinner and thicker dipole layers between amorphous silica and largely crystalline hafnia", "design": {"dopant": "Y", "codopant": "Ta", "share": 50, "cations": 4}, "added_cations_1e14_per_cm2": {"Ta": 1.81, "Y": 1.81}, "method": "Learned potentials made this structure. NEP89 quenched the two films, and PET-MAD relaxed them, and then, with every mass set to 25 u, melted the middle of the stack at 5000 K, held it at 3200 K for 4.5 ps, cooled it to 1400 K in 9 ps and then to 100 K, and relaxed it. r²SCAN at 500 eV (PAW, Γ point, dipole correction) then relaxed it for up to 12 steps, towards 0.12 eV/Å. Atoms tagged 0 stayed where the potentials put them, and those tagged 2 moved as one body. The undoped stacks' and crystalline oxides' values were calculated beforehand in the DFT code, with the same PAW files. A threshold shift is the vacuum step of a blank, which is the same stack with a layer of HfO₂, less this stack's. The blank's layer has as many cations as this one. What HSE06 adds to the blank is taken from a blank with eight. No cell was tested for whether bonds still join the silica to the hafnia.", "check_against_measurements": "At this dose the method failed its check. With La, Al and Y, mean shifts from the blank were 0.165 V off, where predicting no shift gives 0.166, though the three came out in the measured order. From the stack with no layer, which wasn't the check's zero, they were 0.05 V off. The measured values were interpolated or scaled from other doses, and the other elements and quantities are unchecked at this one. Measured with Ta alone, in other stacks: about +0.1 V from a cap of unknown dose (Sato et al., VLSI Symposium 2008). Measured with Y alone, in other stacks: −0.14 V for 0.1 nm of its oxide, and −0.22 V for 0.7 nm (Zheng et al., IEEE Transactions on Electron Devices, 2022).", "limits": "There is no silicon channel, gate metal or fixed charge, and the layer was put at the interface by hand. The potentials have no explicit long-range electrostatics. PET-MAD's energies favour large dipoles more than r²SCAN's do, so it probably exaggerates differences between layers. The slab's free faces can set its gap. The melt's height is fixed by an assumed volume for each oxide, which the added thickness mostly repeats.", "note": "This is one small glass. Its step scatters from glass to glass by 0.6 to 1.2 V, depending on the layer, so only the mean of many is a prediction. A state's shares are as the DFT code divides it among the atoms, and another division would give other shares.", "zero_of_the_shifts": "The blank only adds HfO₂ to HfO₂, which should shift nothing, yet its vacuum step lies 0.21 ± 0.05 V from that of the stack with no layer, for an unknown cause. So the zero of these shifts is unsure by about that much, and those from the blank were mostly more negative than the measured ones. This layer's mean shift is negative from the blank and positive from the stack with no layer, so the calculation doesn't show which way it moves a threshold.", "threshold_shift_of_all_cells_V": {"mean": -0.13, "standard_error": 0.082, "cells": 127, "mean_from_the_stack_with_no_layer": 0.084}, "r2SCAN": {"vacuum_step_hafnia_less_silica_eV": -1.093, "slab_gap_eV": 4.036, "highest_filled_state_shares": {"Si": 0.0, "O": 0.95, "Hf": 0.05, "Y": 0.0, "Ta": 0.0}, "lowest_empty_state_shares": {"Si": 0.0, "O": 0.39, "Hf": 0.53, "Y": 0.01, "Ta": 0.08}, "threshold_shift_V": -1.071, "largest_force_left_eV_per_angstrom": 0.108, "dopants": {"Ta": {"effective_coordination_number": 3.78, "oxygen_bond_angstrom": 1.875, "share_of_its_oxygens_on_Si": 0.12, "share_of_its_oxygens_on_Hf": 0.75}, "Y": {"effective_coordination_number": 4.91, "oxygen_bond_angstrom": 2.27, "share_of_its_oxygens_on_Si": 0.7, "share_of_its_oxygens_on_Hf": 0.7}}, "Si_O_Si_bridges": 43, "oxygens_on_one_Si": 10, "O_O_bonds": 0}, "structure_from_the_learned_potentials": {"cell_angstrom": [10.5, 10.5, 28.0], "elements": "Si Si O O Si O Si O O O O O Si O O O Si O O O O Si O O Si O O O O O Si O O O O O O Si O O Si O O O Si O O O O O O Si O Si O O O Si O Si Si O Si Si Si Si Si O Si O Si O O O O Hf O Hf O O Hf O O Hf Hf Hf O Hf Hf O Hf O O O O O O O O Hf Hf O O O Hf Hf O Hf O O O O O Hf O O Hf Hf O O O Hf O O O O O Hf O O O Hf Hf O O O O Hf Hf Hf O O O O O O O O Y O O O Y O Ta Ta", "tags": "111011001010100101001111001110011000111011100111001000000111101000000110222122221111121121111222212122212212221121122211112111211122212211212121111111111111", "positions_angstrom": [[8.846, 6.989, 11.496], [3.471, 4.498, 12.306], [9.305, 7.646, 10.071], [8.092, 8.083, 7.753], [0.207, 2.831, 9.108], [8.173, 8.121, 12.475], [3.524, 4.917, 7.778], [3.116, 3.634, 6.834], [5.197, 10.388, 10.493], [4.098, 6.416, 5.287], [4.273, 3.231, 11.508], [0.769, 2.7, 5.857], [6.615, 8.212, 13.051], [2.774, 8.664, 6.257], [2.64, 6.227, 7.419], [7.496, 1.404, 9.803], [5.498, 5.743, 5.919], [0.409, 4.168, 10.042], [1.29, 6.825, 5.331], [4.812, 10.078, 5.851], [2.568, 0.138, 10.621], [4.71, 3.568, 9.943], [1.438, 9.644, 12.839], [3.664, 8.208, 10.163], [6.309, 0.128, 6.045], [5.06, 5.32, 7.425], [2.635, 7.368, 12.447], [4.204, 5.744, 11.548], [3.466, 4.379, 9.292], [6.863, 2.955, 7.488], [2.055, 2.389, 6.814], [5.131, 2.218, 9.17], [6.492, 7.073, 14.205], [10.346, 6.828, 7.672], [1.585, 2.335, 8.372], [8.13, 5.674, 8.766], [10.107, 6.03, 11.916], [8.566, 2.119, 10.796], [5.981, 4.534, 9.885], [6.619, 6.899, 5.863], [0.339, 4.57, 11.644], [10.035, 1.768, 10.167], [5.52, 8.586, 16.158], [3.594, 10.123, 8.286], [2.75, 7.057, 6.026], [8.348, 3.698, 10.524], [5.403, 7.905, 12.034], [3.87, 10.264, 12.844], [6.418, 1.572, 5.286], [9.166, 7.465, 5.431], [8.126, 1.732, 12.312], [3.431, 10.082, 6.679], [10.021, 4.987, 5.92], [7.791, 7.989, 6.145], [2.642, 0.963, 6.316], [6.151, 4.342, 5.311], [6.517, 0.387, 7.63], [3.979, 7.356, 11.5], [6.29, 9.704, 13.668], [3.818, 9.853, 9.874], [2.443, 0.276, 12.234], [9.66, 3.036, 7.841], [7.488, 4.964, 10.068], [9.029, 7.041, 8.592], [10.364, 6.546, 6.061], [6.956, 3.012, 5.855], [6.589, 1.735, 8.515], [8.534, 3.008, 5.458], [9.867, 3.431, 6.266], [1.888, 4.608, 12.072], [2.021, 8.317, 13.603], [7.341, 9.453, 5.592], [6.033, 7.396, 22.708], [8.426, 9.145, 20.701], [3.226, 0.395, 22.656], [2.778, 2.234, 14.658], [5.704, 2.146, 20.897], [9.842, 0.392, 21.186], [6.033, 0.396, 22.709], [3.176, 9.146, 20.699], [7.45, 7.355, 16.015], [9.888, 0.485, 14.006], [1.988, 1.008, 18.332], [7.93, 1.975, 17.262], [0.245, 9.777, 15.422], [7.177, 9.145, 22.286], [0.625, 9.089, 17.32], [4.184, 1.939, 18.028], [4.591, 7.395, 21.182], [8.876, 8.878, 16.038], [1.494, 9.66, 18.972], [9.675, 7.342, 19.002], [4.578, 0.293, 16.8], [5.704, 5.645, 20.896], [3.175, 2.146, 20.699], [0.784, 0.392, 22.712], [3.175, 5.648, 20.699], [3.419, 5.904, 17.118], [8.474, 3.896, 22.66], [5.642, 5.582, 18.374], [1.929, 5.642, 22.286], [6.033, 3.896, 22.71], [0.454, 9.144, 20.899], [4.628, 1.559, 14.37], [7.178, 5.644, 22.287], [1.929, 2.143, 22.286], [2.213, 0.328, 15.254], [7.178, 2.144, 22.287], [0.783, 3.893, 22.714], [3.224, 3.895, 22.655], [6.009, 5.866, 16.453], [3.335, 8.292, 14.639], [8.425, 2.146, 20.702], [4.427, 10.032, 14.951], [0.778, 8.011, 14.568], [3.225, 7.396, 22.658], [9.841, 7.393, 21.187], [4.592, 3.896, 21.182], [7.42, 0.054, 17.933], [4.63, 0.276, 19.148], [1.976, 7.515, 18.935], [0.739, 2.31, 17.256], [0.453, 5.643, 20.9], [3.687, 4.402, 13.921], [4.88, 7.396, 19.007], [7.274, 7.956, 17.978], [0.453, 2.144, 20.902], [9.265, 5.449, 18.212], [6.049, 2.487, 17.551], [0.945, 4.79, 18.272], [0.785, 7.393, 22.711], [1.93, 9.142, 22.286], [9.841, 3.893, 21.187], [7.422, 4.868, 18.539], [8.474, 7.396, 22.661], [8.474, 0.394, 22.659], [9.923, 0.917, 16.714], [5.67, 9.341, 18.046], [4.593, 0.397, 21.184], [9.021, 9.136, 18.107], [5.704, 9.146, 20.896], [10.132, 0.02, 19.162], [8.425, 5.647, 20.702], [4.28, 4.144, 18.97], [10.087, 3.504, 12.63], [9.465, 3.202, 17.964], [7.559, 6.028, 11.275], [8.891, 6.042, 16.439], [5.73, 0.896, 12.272], [8.16, 2.474, 15.288], [2.092, 1.748, 12.799], [2.807, 2.764, 16.677], [4.361, 6.313, 15.165], [0.578, 2.762, 15.169], [2.477, 5.796, 18.705], [9.538, 2.261, 14.03]]}, "structure_after_r2SCAN": {"cell_angstrom": [10.5, 10.5, 28.0], "elements": "Si Si O O Si O Si O O O O O Si O O O Si O O O O Si O O Si O O O O O Si O O O O O O Si O O Si O O O Si O O O O O O Si O Si O O O Si O Si Si O Si Si Si Si Si O Si O Si O O O O Hf O Hf O O Hf O O Hf Hf Hf O Hf Hf O Hf O O O O O O O O Hf Hf O O O Hf Hf O Hf O O O O O Hf O O Hf Hf O O O Hf O O O O O Hf O O O Hf Hf O O O O Hf Hf Hf O O O O O O O O Y O O O Y O Ta Ta", "tags": "111011001010100101001111001110011000111011100111001000000111101000000110222122221111121121111222212122212212221121122211112111211122212211212121111111111111", "positions_angstrom": [[9.032, 6.984, 11.455], [3.651, 4.503, 12.263], [9.429, 7.638, 10.027], [8.092, 8.083, 7.753], [0.223, 2.843, 9.096], [8.442, 8.184, 12.387], [3.524, 4.917, 7.778], [3.116, 3.634, 6.834], [5.277, 10.425, 10.405], [4.098, 6.416, 5.287], [4.375, 3.218, 11.464], [0.769, 2.7, 5.857], [6.894, 8.238, 12.959], [2.774, 8.664, 6.257], [2.64, 6.227, 7.419], [7.482, 1.487, 9.841], [5.498, 5.743, 5.919], [0.509, 4.174, 10.014], [1.29, 6.825, 5.331], [4.812, 10.078, 5.851], [2.634, -0.092, 10.677], [4.768, 3.561, 9.901], [1.692, 9.609, 13.065], [3.954, 8.131, 10.042], [6.309, 0.128, 6.045], [5.06, 5.32, 7.425], [2.878, 7.426, 12.309], [4.467, 5.741, 11.585], [3.521, 4.408, 9.303], [6.863, 2.955, 7.488], [2.055, 2.389, 6.814], [5.109, 2.215, 9.098], [6.871, 7.07, 14.081], [10.346, 6.828, 7.672], [1.585, 2.335, 8.372], [8.13, 5.674, 8.766], [10.294, 6.047, 11.88], [8.637, 2.14, 10.806], [6.081, 4.472, 9.895], [6.619, 6.899, 5.863], [0.522, 4.596, 11.604], [10.074, 1.762, 10.139], [5.938, 8.545, 16.031], [3.594, 10.123, 8.286], [2.75, 7.057, 6.026], [8.467, 3.725, 10.556], [5.669, 7.92, 11.959], [4.111, 10.199, 12.796], [6.418, 1.572, 5.286], [9.166, 7.465, 5.431], [8.26, 1.732, 12.316], [3.431, 10.082, 6.679], [10.021, 4.987, 5.92], [7.791, 7.989, 6.145], [2.642, 0.963, 6.316], [6.151, 4.342, 5.311], [6.517, 0.387, 7.63], [4.254, 7.352, 11.423], [6.564, 9.716, 13.568], [3.923, 9.795, 9.839], [2.656, 0.197, 12.274], [9.66, 3.036, 7.841], [7.568, 4.96, 10.096], [9.029, 7.041, 8.592], [10.364, 6.546, 6.061], [6.956, 3.012, 5.855], [6.589, 1.735, 8.515], [8.534, 3.008, 5.458], [9.867, 3.431, 6.266], [2.08, 4.674, 12.005], [2.358, 8.189, 13.617], [7.341, 9.453, 5.592], [6.605, 7.383, 22.525], [8.997, 9.132, 20.518], [3.797, 0.382, 22.472], [3.16, 2.261, 14.567], [6.276, 2.132, 20.714], [10.414, 0.378, 21.003], [6.604, 0.383, 22.525], [3.748, 9.133, 20.515], [7.935, 7.334, 15.861], [10.171, 0.505, 13.887], [2.546, 0.929, 18.209], [8.401, 2.011, 17.266], [0.647, 9.744, 15.2], [7.749, 9.132, 22.102], [1.089, 9.094, 17.122], [4.64, 1.914, 17.918], [5.163, 7.382, 20.998], [9.313, 8.882, 15.85], [2.008, 9.583, 18.771], [10.21, 7.354, 18.826], [5.064, 0.305, 16.659], [6.276, 5.632, 20.713], [3.747, 2.133, 20.516], [1.355, 0.379, 22.528], [3.747, 5.635, 20.516], [3.974, 5.843, 16.957], [9.045, 3.883, 22.477], [6.188, 5.538, 18.204], [2.501, 5.629, 22.103], [6.604, 3.883, 22.527], [1.026, 9.131, 20.715], [4.972, 1.534, 14.212], [7.75, 5.631, 22.103], [2.5, 2.13, 22.103], [2.618, 0.342, 15.221], [7.75, 2.131, 22.103], [1.355, 3.88, 22.531], [3.796, 3.882, 22.471], [6.532, 5.823, 16.29], [3.72, 8.199, 14.566], [8.997, 2.133, 20.519], [4.773, 10.002, 14.868], [1.148, 7.829, 14.588], [3.797, 7.382, 22.474], [10.413, 7.38, 21.003], [5.164, 3.883, 20.999], [7.92, 0.055, 17.812], [5.184, 0.259, 18.987], [2.536, 7.502, 18.734], [1.214, 2.181, 17.156], [1.025, 5.63, 20.716], [3.899, 4.344, 13.863], [5.423, 7.361, 18.834], [7.785, 7.949, 17.802], [1.024, 2.13, 20.718], [9.812, 5.454, 18.057], [6.516, 2.48, 17.47], [1.472, 4.849, 18.123], [1.357, 7.38, 22.528], [2.502, 9.129, 22.102], [10.413, 3.88, 21.004], [7.97, 4.808, 18.356], [9.046, 7.382, 22.478], [9.046, 0.381, 22.476], [10.347, 0.867, 16.571], [6.177, 9.329, 17.88], [5.164, 0.384, 21.0], [9.532, 9.148, 17.925], [6.275, 9.133, 20.712], [10.673, 0.016, 18.984], [8.997, 5.634, 20.518], [4.798, 4.127, 18.814], [10.315, 3.523, 12.602], [10.05, 3.175, 17.912], [7.715, 6.041, 11.286], [9.387, 6.043, 16.296], [5.956, 0.904, 12.176], [8.565, 2.551, 15.308], [2.334, 1.695, 12.767], [3.241, 2.746, 16.578], [4.852, 6.267, 15.031], [0.979, 2.746, 15.096], [3.034, 5.772, 18.542], [9.896, 2.282, 14.028]]}, "run_times": ["melt and quench of 2 cells with the learned potential PET-MAD, 64 runs (156 atoms): 2,221 to 5,518 s each on 4 vCPUs (AMD EPYC, Intel Xeon).", "r²SCAN relaxation, 127 runs (156 atoms): 96 to 543 s each on 16 vCPUs (AMD EPYC, Intel Xeon).", "HSE06 single point, 4 runs (156 atoms): 345 to 803 s each on 16 vCPUs (AMD EPYC, Intel Xeon)."]}